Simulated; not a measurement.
{"formula": "MgCo2NiC", "space_group": "P4/mmm", "property": "Bader charges", "method": {"name": "r²SCAN, with Bader's analysis of the density", "program": "our DFT code", "known_error": "In our tests on over 100 crystals, our DFT code's and VASP's mean charges of an element differed by 0.01 e in the median, and by about 0.3 e at most, in perchlorates, where our DFT code's match a calculation with all the electrons."}, "notes": ["A Bader charge is not an oxidation state: in a salt it's usually smaller, and in an alloy it also counts how the atoms share the space.", "Our own script averages the atoms' charges, and gives any maximum of the density on a bond between two like atoms of a non-metal or metalloid to those atoms.", "Electrons between the atoms, as in an electride, count as an atom's unless the density has a maximum there.", "The remaining notes are on the crystal's structure and ground state.", "r²SCAN puts the magnetic metals Cr, Fe and Co too low in energy beside many of their compounds, so one that has been made can seem unstable, most of all where that element is among its competing phases.", "r²SCAN can give a metal moments that are too large, or that the real one lacks, and can choose the wrong order."], "structure": {"cell": {"a": 3.786, "c": 3.8}, "sites": [["Mg", "1a", 0, 0, 0], ["Co", "2e", 0, 0.5, 0.5], ["Ni", "1c", 0.5, 0.5, 0], ["C", "1d", 0.5, 0.5, 0.5]], "relaxed_in": "r²SCAN", "starting_structure": "a calculated one from the Alexandria database"}, "values": {"mean_charges_e": {"Mg": 1.6, "Co": -0.06, "Ni": -0.22, "C": -1.25}, "mean_basin_volumes_Å3": {"Mg": 5.2, "Co": 13.5, "Ni": 13.6, "C": 8.6}}, "ground_state": {"method": "r²SCAN", "program": "our DFT code", "energy_above_hull_meV_per_atom": 37, "magnetic_order": "antiferromagnetic"}, "run_times": {"this_property": ["Our DFT code, r²SCAN single point with Bader charges (5 atoms, 1,458 k-points, spin-polarised): 41 s on 4 vCPUs (AMD EPYC)."]}}